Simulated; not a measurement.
{"formula": "AgS", "space_group": "Cmcm", "property": "band gap", "method": {"name": "HSE06, without phonons or spin–orbit coupling", "program": "dft", "known_error": "In our tests HSE06 closed several narrow gaps, of up to 0.3 eV, and an optical one of 0.75 eV. A zero can also be false where the real crystal has a lower symmetry."}, "notes": ["The calculation keeps the crystal's symmetry, so it could miss a gap that needs orbitals or charges to order, or atoms to pair."], "structure": {"cell": {"a": 4.138, "b": 7.286, "c": 17.483}, "sites": [["Ag", "4c", 0, 0.0917, 0.25], ["Ag", "8f", 0, 0.1579, 0.606], ["S", "4c", 0, 0.7609, 0.25], ["S", "8f", 0, 0.4935, 0.5589]], "relaxed_in": "r²SCAN", "starting_structure": "a guess, made by putting other elements into another crystal's structure, and relaxing or resizing it with learned potentials"}, "values": {"band_gap_eV": 0.0}, "ground_state": {"method": "r²SCAN", "program": "dft", "energy_above_hull_meV_per_atom": 37, "band_gap_eV": 0.0, "magnetic_order": "none"}, "run_times": {"this_property": ["HSE06 single point with band energies (12 atoms, 60 k-points, bands at 10 k-points): 36 s on 16 vCPUs (Intel Xeon).", "HSE06 single point (12 atoms, 60 k-points): 41 s on 16 vCPUs (Intel Xeon).", "Together these used 21 vCPU-minutes."]}}